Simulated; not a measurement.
{"formula": "GaSe", "space_group": "P-6m2", "property": "point defect", "of": {"defect": "P on Se's site", "site": ["Se", "2i", "2/3", "1/3", 0.1478]}, "method": {"name": "DD-RSH-CAM supercell at one k-point, with the atoms held where r²SCAN+rVV10 left them after a search in PBEsol, and corrected for its size", "program": "VASP 6.6.1, with our DFT code for the band gap and the permittivities, and pydefect 0.10.1 for the correction", "known_error": "Four deep acceptors' levels were 0.4 to 1.2 eV deeper than measured."}, "notes": ["Only the nearest neighbours are listed, so longer bonds may be left out.", "The remaining notes are on the crystal's structure and ground state.", "The gap in r²SCAN+rVV10 is typically 20 to 30% too narrow, by our tests."], "caution": "Some of these results are doubtful; see the notes after them.", "structure": {"cell": {"a": 3.755, "c": 16.06}, "sites": [["Ga", "2g", 0, 0, 0.0757], ["Ga", "2h", "1/3", "2/3", 0.4243], ["Se", "2g", 0, 0, 0.3523], ["Se", "2i", "2/3", "1/3", 0.1478]], "relaxed_in": "r²SCAN+rVV10", "starting_structure": "a measured one from the Crystallography Open Database"}, "values": {"host_band_gap_eV": 2.21, "stable_charges": [0, -1], "transition_levels": [{"charges": "0/-1", "above_valence_band_eV": null, "below_conduction_band_eV": null}]}, "ground_state": {"method": "r²SCAN+rVV10", "program": "our DFT code", "energy_above_hull_meV_per_atom": 0, "magnetic_order": "none"}, "notes_on_the_results": {"notes": ["Charges from +1 to −1 were calculated, in a supercell of 56 atoms whose images lie 9.9 Å apart. There, at one mean-value k-point, away from Γ, VASP relaxed eight defect structures with PBEsol, and then, with r²SCAN+rVV10, the best at each charge that the defect held. A relaxation stops, often at its first step in the second functional, once it is predicted to gain under 4 meV more in the first or 8 meV in the second, and that gain is counted. One that runs out of steps may have up to 50 meV left. The size correction (after Kumagai and Oba) uses a static permittivity taken as 6.1 to 10.4 by axis. In our DFT code's perturbation theory with r²SCAN a polar vibration is too near zero in frequency to fix the permittivity, and that vibration is taken as real and very soft. Of two sites it is on the one that is lowest at a charge of −1, by 0.03 eV in PBEsol. Its other charges were started only there, and on another site its levels may differ.", "VASP then ran DD-RSH-CAM on three of the defect's structures and on the perfect cell, with the atoms held. Those are the states that were stable in r²SCAN or might become so, and the hybrid hasn't tested any other charge. The valence-band top is the perfect cell's highest level, moved by r²SCAN's step from its k-point to the true top, and the gap of 2.2 eV is DD-RSH-CAM's by our DFT code. DD-RSH-CAM's share of exact exchange falls from 100% at short range to 15% at long range, which is the inverse of the crystal's electronic permittivity, and is half way between at 0.4 Å.", "A carrier that is widely spread in r²SCAN isn't shown to be localised in the hybrid. In so small a cell its exchange with itself and the size correction then make its level too deep, so that isn't settled. In our tests such acceptors came out 0.15 to 0.35 eV deeper than measured.", "As the Fermi level rises through the gap, the defect's charge goes from 0 to −1. (0/−1) isn't settled, and came out 0.40 eV above the valence-band top and 1.81 eV below the conduction-band bottom. No positive state was found to be stable in the gap (though the crossing (+1/0) lies only 0.30 eV inside the valence band).", "Counting from the valence-band top, the study from r²SCAN+rVV10's energies, in HSE06's gap of 1.8 eV, has (0/−1) shallow, about 0.061 eV from the valence-band top by a hydrogen-like model.", "At a charge of −1, it has 3 Ga at 2.33 Å, where Se had 3 Ga at 2.46 Å. At a charge of 0, with one unpaired electron and 40% of the atoms' spin on one P, it has 3 Ga at 2.32 Å, where Se had 3 Ga at 2.46 Å."]}, "run_times": {"this_property": ["Our DFT code, r²SCAN DFPT permittivity and Born charges with their ground state (8 atoms, 128 k-points, 432-point k-mesh for the density and further k-points of its own for the field's response): 27 s on 16 vCPUs (AMD EPYC).", "Our DFT code, RPA@r²SCAN dielectric matrix at one q-point with its ground state (8 atoms, 4 k-points, 818 empty bands, 150 eV screening cutoff): 10 s on 16 vCPUs (AMD EPYC).", "Our DFT code, DD-RSH-CAM single point (8 atoms, 98 k-points): 42 s on 16 vCPUs (AMD EPYC).", "Our DFT code, DD-RSH-CAM's screened stand-in single point with band energies (8 atoms, 98 k-points, bands at 3 k-points): 71 s on 16 vCPUs (AMD EPYC).", "Our DFT code, r²SCAN single point, 2 runs (8 atoms): 8 s (72 k-points) and 13 s (300 k-points) on 4 vCPUs (AMD EPYC).", "Our DFT code, r²SCAN single point with band energies, 3 runs (8 atoms): from 9 s (128 k-points, bands at 4 k-points) to 17 s (72 k-points, bands at 56 k-points) on 4 vCPUs (AMD EPYC), summing to 36 s.", "Our DFT code, HSE06 single point with band energies (8 atoms, 98 k-points, bands at 3 k-points): 63 s on 16 vCPUs (AMD EPYC).", "Our DFT code, r²SCAN DFPT Γ-point phonons, permittivity and Born charges with their ground state (8 atoms, 128 k-points, 432-point k-mesh for the density and further k-points of its own for the field's response): 59 s on 16 vCPUs (AMD EPYC).", "pydefect, finite-size charge corrections, 9 runs: 2 s each on 4 vCPUs, summing to 18 s.", "Its runs, timed or not, include those on the perfect crystal, and the semilocal search for the defect's structures."]}}